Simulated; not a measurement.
{"subject": "Diffusion of C along the coincidence interface of Cu(111) with Ta-terminated trigonal Ta2N(0001)", "series": ["Solutes and the host's own atoms diffusing along the coincidence interface of Cu(111) with Ta-terminated trigonal Ta2N(0001), in which the moving element changes", "Diffusion of C along interfaces of Cu (fcc), in which the liner or cap changes"], "method": "Plane-wave PAW r²SCAN, at a cutoff of 510 eV, with no spin–orbit coupling, zero-point energy, tunnelling or entropy. The periodic cell has 145 sites and one defect, 9.1 Å from its images. Its size is fixed, as are the atoms at its second interface, 14.7 Å away through the Cu and 9.8 Å on the other side. The perfect crystal's cell has 108 sites, and meshes that are about as dense. A learned potential proposed the defect's forms and the hops between them, some of several atoms at once, from 4.5 Å into the Cu, where heights are negative, to 1.0 Å beyond the interface. The guest wasn't tried on the sites of the Ta2N or inside that, where it may lie lower. An optimiser of ours then relaxed on r²SCAN's forces the forms that might be lowest, and the forms and saddles of the lowest routes, aiming at 0.03 eV/Å, on 6 k-points and with a Gaussian smearing of 0.25 eV. Those runs had no spin. Hops in which atoms pass from site to site in a ring round the cell were left out. Each relaxed hop was traced from end to end, in steps that move no atom by more than about 1 Å, so a short one may have no points but its ends and its top. No frequencies were calculated. Each energy is a single point on 34 k-points, with a search for lower electronic states, extrapolated from a smearing of 0.15 eV. There the program solves a few k-points and interpolates to the rest, and the search's trials take a coarser mesh. The other methods are such single points on r²SCAN's deciding structures, on 34 k-points, scaled to their own volume of Cu: PBEsol (480 eV, lengths × 0.9964) and RPBE (480 eV, lengths × 1.0269). Lengths, charges and moments are r²SCAN's. A route is a chain of hops that carries C on without end, at least partly along the named direction, and its migration barrier is its highest point over that defect's lowest form. Each activation energy counts from the lowest state in its own cell, so where the interface binds the mover it can have a higher one than the crystal and still carry more. An activation energy adds the cost of forming that defect from the lowest state of C in the same cell, with the host's atoms taken from or given to the perfect crystal. C was made to travel only as an interstitial.", "known_errors": "In random cases without a gap, a second search, twice as hard and on another potential, changed the easiest direction's value by 0.03 eV on average (2% of the mean value), and by over 0.1 eV in 4 of 32, and the other direction's by 0.02 eV on average (1% of the mean value), and by over 0.1 eV in 3 of 32. In tests, mostly of metals' grain boundaries, a new search in a cell of about twice the area changed the easiest direction's value by 0.15 eV on average (8% of the mean value), and by over 0.1 eV in 7 of 12, and the other direction's by 0.13 eV on average (6% of the mean value), and by over 0.1 eV in 3 of 11. One ordered boundary or interface at 0 K isn't a real one, which is more disordered and has many routes.", "lab_check": "This sort missed its lab check, of activation energies along wires' interfaces. Differences between liners or caps were off by 0.39 eV, or 128% of their measured size. Real liners and caps are often amorphous, and ours are crystals.", "clean_interface": {"method": "r²SCAN", "surface_cells_of_wire_and_partner": [13, 9], "angle_between_their_shortest_lattice_vectors_deg": 13.9, "wire_strain_percent": 0, "partner_principal_strains_percent": [-1.2, -1.2], "wire_thickness_A": 14.7, "partner_thickness_A": 9.8, "wire_atoms_in_a_full_layer": 13, "wire_atoms_added_at_the_interface": 0, "wires_outer_layers": [{"atoms": 13, "spacing_from_the_partners_first_layer_A": 2.23}], "pairs_across_the_interface": {"Cu-N": {"shortest_A": 3.5}, "Cu-Ta": {"shortest_A": 2.48, "within_3.62_A": {"pairs_per_nm2": 51.4, "mean_A": 2.85}}}, "work_of_separation_J_m2": 3.96, "work_of_parting_one_layer_within_the_wire_J_m2": 2.92, "found_by": "learned potentials' searches over translations and the number of the wire's atoms, with the lowest forms relaxed in r²SCAN. The orientation and termination were chosen, and the interface was kept sharp."}, "doubts": ["Some of these results are doubtful; see the notes after them."], "in_the_perfect_crystal": [{"defect": "C on a site", "searched": {"PET-MAD": {"starts": 5, "forms": 1}, "r²SCAN": {"forms": 1}}, "forms": [{"form": "A", "C": {"neighbours_A": {"Cu": [1.89, 1.89, 1.89, 1.89, 2.04]}, "next_atom_beyond_those_A": 2.96, "Voronoi_volume_A3": 9.7, "from_the_nearest_Cu_site_A": 1.55, "Bader_charge_e": -0.89}, "over_the_lowest_form_eV": {"r²SCAN": 0.0}}], "lowest_form_over_the_lowest_state_of_C_here_eV": {"r²SCAN": 1.0, "PBEsol": 1.09, "RPBE": 0.93}}, {"defect": "C as an interstitial", "searched": {"PET-MAD": {"starts": 19, "forms": 1, "paths": 3}, "r²SCAN": {"forms": 1, "paths": 1}}, "forms": [{"form": "A", "C": {"neighbours_A": {"Cu": [1.9, 1.91, 1.91, 1.91, 1.91, 1.91]}, "next_atom_beyond_those_A": 3.13, "Voronoi_volume_A3": 6.9, "Bader_charge_e": -1.01}, "over_the_lowest_form_eV": {"r²SCAN": 0.0}}], "lowest_form_over_the_lowest_state_of_C_here_eV": {"r²SCAN": 0.0, "PBEsol": 0.0, "RPBE": 0.0}, "main_hops": [{"hop": 1, "between_forms": ["A", "A"], "atoms_that_move_A": [["C", 2.53]], "C_at_the_top": {"neighbours_A": {"Cu": [1.78, 1.78, 2.07, 2.07, 2.08, 2.08]}, "next_atom_beyond_those_A": 2.88, "Voronoi_volume_A3": 7.6, "Bader_charge_e": -0.94}, "top_over_its_two_ends_eV": {"r²SCAN": [1.16, 1.16]}, "top_over_the_lowest_form_eV": {"r²SCAN": 1.16}}], "lowest_route_in_any_direction": {"hops_in_a_repeat": 1, "repeat_A": 2.53, "highest_hop": 1, "migration_barrier_eV": {"r²SCAN": 1.16, "PBEsol": 1.2, "RPBE": 1.06}}}], "at_the_interface": [{"defect": "C on a site", "searched": {"PET-MAD": {"starts": 26, "forms": 10}, "r²SCAN": {"forms": 2}}, "forms": [{"form": "A", "C": {"height_A": -0.23, "neighbours_A": {"Cu": [1.95, 2.0], "Ta": [2.06, 2.18, 2.2]}, "next_atom_beyond_those_A": 2.69, "Voronoi_volume_A3": 10.9, "from_the_nearest_Cu_site_A": 1.14, "Bader_charge_e": -1.4}, "over_the_lowest_form_eV": {"r²SCAN": 0.0}}], "lowest_form_over_the_lowest_state_of_C_here_eV": {"r²SCAN": 0.61, "PBEsol": 0.73, "RPBE": 0.7}}, {"defect": "C as an interstitial", "searched": {"PET-MAD": {"starts": 106, "forms": 21, "paths": 38}, "r²SCAN": {"forms": 6, "paths": 7, "further_tops_looked_at": 1}}, "forms": [{"form": "A", "C": {"height_A": -0.17, "neighbours_A": {"Cu": [1.93, 1.98, 2.0], "Ta": [2.12, 2.15, 2.17]}, "next_atom_beyond_those_A": 2.66, "Voronoi_volume_A3": 9.1, "Bader_charge_e": -1.44}, "atoms_between_sites": ["C", "Cu"], "over_the_lowest_form_eV": {"r²SCAN": 0.0}}, {"form": "B", "C": {"height_A": -0.08, "neighbours_A": {"Cu": [1.89, 1.91, 2.0], "Ta": [2.09, 2.1, 2.17]}, "next_atom_beyond_those_A": 2.61, "Voronoi_volume_A3": 8.3, "Bader_charge_e": -1.52}, "over_the_lowest_form_eV": {"r²SCAN": 0.23}}, {"form": "C", "C": {"height_A": -0.06, "neighbours_A": {"Cu": [1.88, 1.9, 1.98], "Ta": [2.1, 2.11, 2.2]}, "next_atom_beyond_those_A": 2.98, "Voronoi_volume_A3": 8.4, "Bader_charge_e": -1.61}, "over_the_lowest_form_eV": {"r²SCAN": 0.27}}, {"form": "D", "C": {"height_A": -0.08, "neighbours_A": {"Cu": [1.87, 1.93, 2.0], "Ta": [2.06, 2.13, 2.19]}, "next_atom_beyond_those_A": 2.62, "Voronoi_volume_A3": 8.3, "Bader_charge_e": -1.51}, "atoms_between_sites": ["C", "Cu", "Cu", "Cu", "Cu", "Cu"], "host_atoms_well_off_their_sites": 5, "over_the_lowest_form_eV": {"r²SCAN": 0.58}}, {"form": "E", "C": {"height_A": -0.06, "neighbours_A": {"Cu": [1.86, 1.93, 1.98], "Ta": [2.07, 2.14, 2.22]}, "next_atom_beyond_those_A": 2.98, "Voronoi_volume_A3": 8.5, "Bader_charge_e": -1.6}, "atoms_between_sites": ["C", "Cu", "Cu", "Cu", "Cu"], "host_atoms_well_off_their_sites": 3, "over_the_lowest_form_eV": {"r²SCAN": 0.62}}], "lowest_form_over_the_lowest_state_of_C_here_eV": {"r²SCAN": 0.0, "PBEsol": 0.0, "RPBE": 0.0}, "main_hops": [{"hop": 1, "between_forms": ["A", "C"], "atoms_that_move_A": [["C", 1.96]], "C_at_the_top": {"height_A": -0.18, "neighbours_A": {"Cu": [1.86, 1.96, 2.04], "Ta": [2.02, 2.08]}, "next_atom_beyond_those_A": 2.79, "Voronoi_volume_A3": 9.3, "Bader_charge_e": -1.44}, "top_over_its_two_ends_eV": {"r²SCAN": [0.74, 0.48]}, "top_over_the_lowest_form_eV": {"r²SCAN": 0.74}}, {"hop": 2, "between_forms": ["C", "D"], "atoms_that_move_A": [["C", 1.56], ["Cu", 0.94], ["Cu", 0.94], ["Cu", 0.93], ["Cu", 0.89], ["Cu", 0.88]], "C_at_the_top": {"height_A": -0.17, "neighbours_A": {"Cu": [1.91, 1.93, 2.01], "Ta": [2.06, 2.06]}, "next_atom_beyond_those_A": 2.74, "Voronoi_volume_A3": 9.2, "Bader_charge_e": -1.43}, "top_over_its_two_ends_eV": {"r²SCAN": [0.53, 0.22]}, "top_over_the_lowest_form_eV": {"r²SCAN": 0.79}}, {"hop": 3, "between_forms": ["E", "B"], "atoms_that_move_A": [["C", 1.61], ["Cu", 0.92], ["Cu", 0.9], ["Cu", 0.88], ["Cu", 0.86], ["Cu", 0.84]], "C_at_the_top": {"height_A": -0.1, "neighbours_A": {"Cu": [1.86, 1.94, 2.38, 2.42], "Ta": [2.05, 2.17, 2.29]}, "next_atom_beyond_those_A": 2.97, "Voronoi_volume_A3": 9.1, "Bader_charge_e": -1.54}, "top_over_its_two_ends_eV": {"r²SCAN": [0.24, 0.62]}, "top_over_the_lowest_form_eV": {"r²SCAN": 0.85}}, {"hop": 4, "between_forms": ["E", "D"], "atoms_that_move_A": [["Cu", 1.48], ["C", 1.45], ["Cu", 1.26], ["Cu", 1.25], ["Cu", 1.23], ["Cu", 1.18], ["Cu", 1.18], ["Cu", 1.15], ["Cu", 1.13], ["Cu", 1.13], ["Cu", 0.92], ["Cu", 0.89], ["Cu", 0.89], ["Cu", 0.89], ["Cu", 0.87], ["Cu", 0.87], ["Cu", 0.85], ["Cu", 0.84], ["Cu", 0.83], ["Cu", 0.83], ["Cu", 0.82], ["Cu", 0.81]], "C_at_the_top": {"height_A": -0.18, "neighbours_A": {"Cu": [1.91, 1.93, 1.96], "Ta": [2.04, 2.06]}, "next_atom_beyond_those_A": 2.79, "Voronoi_volume_A3": 9.2, "Bader_charge_e": -1.44}, "top_over_its_two_ends_eV": {"r²SCAN": [0.37, 0.41]}, "top_over_the_lowest_form_eV": {"r²SCAN": 0.99}}], "lowest_route_along_[-101]": {"hops_in_a_repeat": 8, "repeat_A": {"[-101]": 6.32, "[1-21]": 6.57}, "highest_hop": 4, "migration_barrier_eV": {"r²SCAN": 0.99, "PBEsol": 0.97, "RPBE": 0.83}}, "lowest_route_along_[1-21]": {"hops_in_a_repeat": 8, "repeat_A": {"[-101]": 6.32, "[1-21]": 6.57}, "highest_hop": 4, "migration_barrier_eV": {"r²SCAN": 0.99, "PBEsol": 0.97, "RPBE": 0.83}}}], "result": {"in the perfect crystal": {"carried_in_r²SCAN_by": "C as an interstitial", "activation_energy_eV": {"r²SCAN": 1.16, "PBEsol": 1.2, "RPBE": 1.06}}, "along [-101]": {"carried_in_r²SCAN_by": "C as an interstitial", "activation_energy_eV": {"r²SCAN": 0.99, "PBEsol": 0.97, "RPBE": 0.83}}, "along [1-21]": {"carried_in_r²SCAN_by": "C as an interstitial", "activation_energy_eV": {"r²SCAN": 0.99, "PBEsol": 0.97, "RPBE": 0.83}}, "segregation_energy_eV_negative_if_bound": {"r²SCAN": -2.01, "PBEsol": -1.9, "RPBE": -1.95}, "easiest_top_over_the_lowest_state_in_the_perfect_crystal_eV": {"r²SCAN": -1.03, "PBEsol": -0.93, "RPBE": -1.12}, "easiest_direction_less_the_perfect_crystal_eV": {"r²SCAN": -0.17, "PBEsol": -0.23, "RPBE": -0.23}, "agreement": "The methods agree on the sign. In r²SCAN, PBEsol and RPBE the activation energy is lower along the interface. They span 0.06 eV, or 26% of the largest.", "with_the_segregation_energy_counted": {"about": "That difference plus the segregation energy is the change in the activation energy of the flux of C, while it's dilute and in equilibrium with the perfect crystal. A strongly bound one soon fills its sites, and then gains less.", "easiest_direction_less_the_perfect_crystal_eV": {"r²SCAN": -2.18, "PBEsol": -2.13, "RPBE": -2.18}, "agreement": "The methods agree on the sign. In r²SCAN, PBEsol and RPBE that flux has a lower activation energy along the interface. They span 0.05 eV, or 2% of the largest."}, "log10_rates": {"about": "The common logarithm of (kT/h) exp(−E/kT), per second, with that activation energy as E. The prefactor is assumed, and entropies and correlation are left out, so it may be off by a few powers of ten.", "at_100_C": {"easiest direction": {"r²SCAN": -0.5, "PBEsol": -0.2, "RPBE": 1.7, "spread": 2.2}, "perfect crystal": {"r²SCAN": -2.8, "PBEsol": -3.3, "RPBE": -1.4, "spread": 1.9}}, "at_400_C": {"easiest direction": {"r²SCAN": 5.7, "PBEsol": 5.9, "RPBE": 6.9, "spread": 1.2}, "perfect crystal": {"r²SCAN": 4.5, "PBEsol": 4.2, "RPBE": 5.2, "spread": 1.0}}}}, "structures": {"of": "C as an interstitial, at the interface, relaxed in r²SCAN", "cell_A": [[8.849, 2.1896, 0.0], [-6.3207, 6.5687, 0.0], [0.0, 0.0, 24.4581]], "interface_at_z_A": 12.23, "symbols": "Cu Cu Cu Cu Cu Cu Cu Cu Cu Cu Cu Cu Cu N N N N N N N N N Ta Ta Ta Ta Ta Ta Ta Ta Ta Cu Cu Cu Cu Cu Cu Cu Cu Cu Cu Cu Cu Cu Cu Cu Cu Cu Cu Cu Cu Cu Cu Cu Cu Cu Cu Cu Cu Cu Cu Cu Cu Cu Cu Cu Cu Cu Cu Cu Cu Cu Cu Cu Cu Cu Cu Cu Cu Cu Cu Cu Cu Cu Cu Cu Cu Cu Cu Cu Cu Cu Cu Cu Cu Cu Cu Cu Cu Cu Cu Cu Cu Cu Cu Cu Cu Cu Cu Ta Ta Ta Ta Ta Ta Ta Ta Ta N N N N N N N N N Ta Ta Ta Ta Ta Ta Ta Ta Ta Ta Ta Ta Ta Ta Ta Ta Ta Ta C", "lowest_form_A": [[5.65, 5.27, 23.28], [-4.49, 5.15, 23.07], [0.28, 0.52, 23.12], [-0.79, 2.68, 23.28], [-1.87, 5.09, 23.12], [-3.38, 7.3, 23.03], [1.64, 2.77, 23.07], [0.53, 4.94, 23.03], [-0.96, 7.4, 23.07], [4.1, 3.13, 23.12], [3.03, 5.29, 23.03], [1.48, 7.28, 23.03], [6.5, 2.99, 23.28], [1.26, 7.54, 19.55], [5.49, 3.16, 19.59], [-1.69, 6.8, 19.56], [3.37, 5.35, 19.55], [2.53, 2.43, 19.56], [-4.65, 6.08, 19.56], [0.41, 4.61, 19.55], [-0.44, 1.72, 19.59], [-2.54, 3.87, 19.59], [0.0, 6.32, 20.85], [4.21, 1.93, 20.85], [-2.97, 5.6, 20.85], [2.1, 4.14, 20.85], [1.27, 1.22, 20.85], [2.94, 7.04, 20.85], [-0.84, 3.46, 20.9], [7.21, 2.64, 20.9], [5.0, 4.84, 20.9], [6.78, 4.4, 0.87], [-3.31, 4.47, 0.8], [-4.59, 6.61, 0.7], [0.51, 2.16, 0.79], [-0.76, 4.35, 0.74], [-2.08, 6.58, 0.71], [3.01, 2.21, 0.71], [1.78, 4.39, 0.67], [0.43, 6.55, 0.67], [5.45, 2.2, 0.81], [4.28, 4.46, 0.76], [2.98, 6.65, 0.67], [7.98, 2.2, 0.75], [-0.75, 1.5, 2.82], [-2.03, 3.71, 2.83], [-3.3, 5.9, 2.81], [1.79, 1.51, 2.8], [0.52, 3.7, 2.79], [-0.76, 5.88, 2.77], [4.28, 1.49, 2.81], [3.03, 3.7, 2.79], [1.77, 5.88, 2.75], [0.5, 8.05, 2.79], [5.54, 3.68, 2.84], [4.28, 5.9, 2.81], [3.04, 8.08, 2.77], [-1.99, 5.17, 4.84], [-3.26, 7.37, 4.85], [1.8, 3.0, 4.86], [0.55, 5.18, 4.84], [-0.72, 7.36, 4.83], [4.32, 2.99, 4.86], [3.06, 5.17, 4.88], [1.82, 7.36, 4.84], [6.88, 2.98, 4.84], [5.59, 5.16, 4.87], [-4.52, 5.17, 4.86], [0.55, 0.8, 4.84], [-0.72, 2.98, 4.85], [-0.68, 4.44, 6.88], [-1.94, 6.65, 6.85], [3.1, 2.3, 6.89], [1.84, 4.47, 6.98], [0.6, 6.65, 6.88], [5.66, 2.29, 6.86], [4.37, 4.47, 6.96], [3.1, 6.66, 6.97], [8.19, 2.29, 6.89], [6.91, 4.45, 6.91], [-3.22, 4.45, 6.9], [-4.49, 6.66, 6.89], [0.57, 2.28, 6.92], [0.61, 3.72, 9.05], [-0.65, 5.87, 8.85], [4.47, 1.59, 8.82], [3.2, 3.77, 9.05], [1.85, 5.93, 9.07], [0.67, 8.15, 8.89], [5.72, 3.76, 9.0], [4.39, 5.99, 9.06], [3.12, 8.18, 9.01], [-0.64, 1.58, 9.02], [-1.93, 3.71, 8.94], [-3.22, 5.96, 8.85], [1.87, 1.61, 8.92], [2.12, 3.09, 11.16], [0.6, 5.07, 11.14], [-0.48, 7.3, 10.75], [4.66, 3.0, 11.07], [3.21, 5.28, 11.22], [1.9, 7.36, 11.16], [7.09, 2.95, 11.15], [5.63, 5.29, 11.14], [-4.51, 5.45, 11.09], [0.74, 1.07, 11.14], [-0.74, 3.05, 11.16], [-2.03, 5.2, 10.84], [-3.08, 7.53, 10.76], [5.83, 1.42, 13.3], [3.72, 3.65, 13.38], [-3.43, 7.27, 13.31], [1.65, 5.83, 13.4], [0.78, 2.92, 13.37], [2.48, 8.72, 13.37], [-1.3, 5.1, 13.33], [6.68, 4.35, 13.37], [4.58, 6.5, 13.38], [1.2, 7.53, 14.67], [5.43, 3.13, 14.66], [-1.73, 6.8, 14.71], [3.33, 5.34, 14.69], [2.49, 2.4, 14.66], [-4.67, 6.06, 14.67], [0.38, 4.61, 14.69], [-0.47, 1.68, 14.65], [-2.56, 3.89, 14.67], [-0.03, 6.31, 15.97], [4.17, 1.94, 15.96], [-2.99, 5.58, 15.96], [2.07, 4.12, 15.95], [1.22, 1.2, 15.93], [2.91, 7.04, 15.95], [-0.88, 3.39, 15.94], [7.12, 2.66, 15.94], [5.02, 4.86, 15.95], [5.89, 1.46, 18.3], [3.79, 3.64, 18.3], [-3.38, 7.29, 18.29], [1.68, 5.83, 18.29], [0.83, 2.91, 18.29], [8.84, 2.19, 18.29], [-1.28, 5.1, 18.3], [6.73, 4.37, 18.31], [4.63, 6.56, 18.3], [-1.79, 6.76, 12.06]], "top_of_the_easiest_route_A": [[5.65, 5.27, 23.28], [-4.49, 5.15, 23.07], [0.28, 0.52, 23.12], [-0.79, 2.68, 23.28], [-1.87, 5.09, 23.12], [-3.38, 7.3, 23.03], [1.64, 2.77, 23.07], [0.53, 4.94, 23.03], [-0.96, 7.4, 23.07], [4.1, 3.13, 23.12], [3.03, 5.29, 23.03], [1.48, 7.28, 23.03], [6.5, 2.99, 23.28], [1.26, 7.54, 19.55], [5.49, 3.16, 19.59], [-1.69, 6.8, 19.56], [3.37, 5.35, 19.55], [2.53, 2.43, 19.56], [-4.65, 6.08, 19.56], [0.41, 4.61, 19.55], [-0.44, 1.72, 19.59], [-2.54, 3.87, 19.59], [0.0, 6.32, 20.85], [4.21, 1.93, 20.85], [-2.97, 5.6, 20.85], [2.1, 4.14, 20.85], [1.27, 1.22, 20.85], [2.94, 7.04, 20.85], [-0.84, 3.46, 20.9], [7.21, 2.64, 20.9], [5.0, 4.84, 20.9], [6.65, 4.3, 0.88], [-3.46, 4.35, 0.82], [-4.73, 6.49, 0.72], [0.38, 2.04, 0.81], [-0.9, 4.24, 0.76], [-2.22, 6.47, 0.71], [2.87, 2.1, 0.7], [1.64, 4.28, 0.67], [0.28, 6.44, 0.65], [5.31, 2.1, 0.77], [4.14, 4.36, 0.74], [2.83, 6.54, 0.67], [7.85, 2.09, 0.74], [-1.0, 1.29, 2.84], [-2.28, 3.52, 2.86], [-3.54, 5.7, 2.84], [1.54, 1.29, 2.82], [0.26, 3.49, 2.81], [-1.02, 5.68, 2.79], [4.04, 1.29, 2.8], [2.78, 3.49, 2.76], [1.5, 5.68, 2.73], [0.24, 7.86, 2.77], [5.29, 3.49, 2.82], [4.02, 5.7, 2.79], [2.78, 7.87, 2.77], [-2.35, 4.89, 4.91], [-3.6, 7.07, 4.89], [1.45, 2.69, 4.86], [0.17, 4.88, 4.86], [-1.09, 7.07, 4.86], [3.96, 2.7, 4.84], [2.68, 4.88, 4.81], [1.44, 7.06, 4.81], [6.49, 2.69, 4.83], [5.22, 4.89, 4.85], [-4.88, 4.88, 4.85], [0.19, 0.49, 4.85], [-1.09, 2.7, 4.88], [-1.16, 4.08, 6.97], [-2.41, 6.27, 6.99], [2.64, 1.89, 6.93], [1.37, 4.08, 6.91], [0.1, 6.26, 6.92], [5.14, 1.91, 6.89], [3.87, 4.1, 6.89], [2.63, 6.26, 6.87], [7.68, 1.88, 6.85], [6.39, 4.09, 6.88], [-3.69, 4.07, 6.93], [-4.94, 6.25, 6.89], [0.11, 1.89, 6.89], [0.11, 3.28, 8.97], [-1.2, 5.46, 9.09], [3.8, 1.06, 9.05], [2.59, 3.28, 8.99], [1.32, 5.47, 8.99], [-0.04, 7.71, 8.91], [5.02, 3.33, 8.93], [3.81, 5.48, 8.99], [2.53, 7.64, 8.87], [-1.27, 1.14, 8.85], [-2.49, 3.27, 9.01], [-3.76, 5.4, 9.0], [1.32, 1.05, 8.89], [1.4, 2.3, 10.99], [0.08, 4.65, 11.17], [-1.49, 6.78, 11.21], [3.78, 2.39, 11.15], [2.48, 4.56, 11.15], [0.96, 6.87, 10.94], [6.17, 2.72, 10.92], [4.96, 4.76, 11.15], [-5.41, 4.59, 11.08], [-0.08, 0.36, 10.77], [-1.1, 2.58, 11.0], [-2.57, 4.57, 11.16], [-4.01, 6.58, 11.09], [5.93, 1.52, 13.36], [3.83, 3.73, 13.39], [-3.29, 7.41, 13.36], [1.7, 5.91, 13.35], [0.85, 3.04, 13.34], [2.65, 8.85, 13.38], [-1.23, 5.2, 13.38], [6.74, 4.48, 13.33], [4.69, 6.65, 13.36], [1.31, 7.6, 14.69], [5.52, 3.21, 14.66], [-1.66, 6.85, 14.7], [3.4, 5.44, 14.65], [2.54, 2.5, 14.66], [-4.56, 6.13, 14.69], [0.44, 4.69, 14.68], [-0.4, 1.76, 14.65], [-2.49, 3.94, 14.66], [0.03, 6.37, 15.97], [4.24, 2.0, 15.95], [-2.92, 5.63, 15.96], [2.14, 4.19, 15.93], [1.3, 1.27, 15.94], [2.99, 7.1, 15.96], [-0.82, 3.44, 15.94], [7.19, 2.73, 15.96], [5.08, 4.91, 15.94], [5.9, 1.47, 18.3], [3.8, 3.65, 18.29], [-3.37, 7.3, 18.29], [1.69, 5.84, 18.29], [0.84, 2.92, 18.29], [8.85, 2.2, 18.3], [-1.27, 5.11, 18.3], [6.74, 4.38, 18.32], [4.64, 6.56, 18.3], [7.48, 1.9, 12.05]]}, "notes_on_the_results": {"doubts": ["For C as an interstitial, at the interface: at its highest point in either direction the two sides have sheared by 0.6 Å, which one defect couldn't do to a wide interface, so that barrier may depend on the cell's width.", "For C as an interstitial, at the interface: its lowest form also has Cu of the clean cell over 0.7 Å from any site, as when the guest pushes an atom aside or takes its place, or the other material flexes.", "For C as an interstitial, at the interface: its highest hop along [-101] moves 22 atoms at once, by 22.8 Å in all, in a cell only 9.1 Å wide, so its barrier may depend on that width.", "For C as an interstitial, at the interface: its highest hop along [1-21] moves 22 atoms at once, by 22.8 Å in all, in a cell only 9.1 Å wide, so its barrier may depend on that width."]}, "run_times": ["search for forms and paths on the learned potential PET-MAD, 10 runs (108 to 146 atoms): 2 to 323 s each on 8 vCPUs (AMD EPYC, Intel Xeon).", "search for forms and paths on the learned potential PET-MAD (146 atoms): 1,265 s on 16 vCPUs (AMD EPYC).", "force constants on the learned potential PET-MAD, from which DFT's optimiser starts, 7 runs (145 to 146 atoms): 48 to 172 s each on 8 vCPUs (AMD EPYC, Intel Xeon).", "r²SCAN relaxations of forms, paths and saddles in the DFT code, 6 runs (145 to 146 atoms): 48 to 111 s each on one H100.", "r²SCAN single point, with a search for lower electronic states, in the DFT code, 4 runs (108 to 145 atoms): 640 to 2,011 s each on 16 vCPUs (AMD EPYC 9755, Intel Xeon, Intel Xeon 6975P-C).", "PBEsol stresses of the perfect crystal, for its lattice, in the DFT code (1 atoms): 4 s on 16 vCPUs (AMD EPYC).", "PBEsol single point, with a search for lower electronic states, in the DFT code, 4 runs (108 to 145 atoms): 385 to 877 s each on 16 vCPUs (Intel Xeon, Intel Xeon 6975P-C).", "RPBE stresses of the perfect crystal, for its lattice, in the DFT code (1 atoms): 5 s on 16 vCPUs (AMD EPYC).", "RPBE single point, with a search for lower electronic states, in the DFT code, 4 runs (108 to 145 atoms): 516 to 996 s each on 16 vCPUs (AMD EPYC 9755, Intel Xeon, Intel Xeon 6975P-C).", "r²SCAN relaxations of forms, paths and saddles in the DFT code (146 atoms): 7,198 s on 16 vCPUs (Intel Xeon).", "r²SCAN single point, with a search for lower electronic states, in the DFT code, 11 runs (108 to 146 atoms): 42 to 71 s each on one H100.", "PBEsol single point, with a search for lower electronic states, in the DFT code, 4 runs (108 to 146 atoms): 26 to 33 s each on one H100.", "RPBE single point, with a search for lower electronic states, in the DFT code, 3 runs (108 to 146 atoms): 26 to 38 s each on one H100.", "RPBE single point, with a search for lower electronic states, in the DFT code (145 atoms): 35 s on one H200.", "r²SCAN relaxations of forms, paths and saddles in the DFT code, 3 runs (108 to 109 atoms): 224 to 450 s each on 8 vCPUs (AMD EPYC, Intel Xeon)."]}